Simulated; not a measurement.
{"formula": "Pt2Zn3", "space_group": "C2/m", "property": "electric field gradients and quadrupole couplings", "method": {"name": "r²SCAN", "program": "dft", "known_error": "These runs use's own PAW data, which differ from the ground state's."}, "notes": ["The gradients are for atoms at rest. Vzz is the tensor's principal value of largest size. A coupling is the size of eQVzz/h, for the isotope's tabulated quadrupole moment Q (Stone, IAEA, INDC(NDS)-0833, 2021). A site's number counts its element's sites in the structure's order.", "Spin–orbit coupling is left out, which can move the gradients at and beside Pt. In our tests it moved some heavy elements' by next to nothing, and Bi's in Bi₂Se₃ by over half.", "We haven't compared a gradient at Pt with measurement, so the known error doesn't cover it."], "caution": "Some of these results are doubtful; see the notes after them.", "values": {"sites": {"Pt": {"Vzz_1e21_V_per_m2": -13.5, "asymmetry": 0.34, "Vzz_axis": "at 75° to its shortest bond (to Zn)"}, "Zn1": {"Vzz_1e21_V_per_m2": 6.95, "asymmetry": 0.22, "isotope": "67Zn", "quadrupole_coupling_size_MHz": 20.5, "highest_NQR_line_MHz": 6.1}, "Zn2": {"Vzz_1e21_V_per_m2": -2.38, "asymmetry": 0.15, "isotope": "67Zn", "quadrupole_coupling_size_MHz": 7.01, "highest_NQR_line_MHz": 2.09}}}, "structure": {"cell": {"a": 8.235, "b": 3.861, "c": 5.894, "beta": 130.32}, "sites": [["Pt", "4i", 0.4206, 0, 0.2022], ["Zn", "2a", 0, 0, 0], ["Zn", "4i", 0.1927, 0, 0.6073]], "relaxed_in": "r²SCAN", "starting_structure": "a calculated one from the Alexandria database"}, "ground_state": {"method": "r²SCAN", "program": "dft", "energy_above_hull_meV_per_atom": 62, "magnetic_order": "none"}, "notes_on_the_results": {"notes": ["By Löwdin's projections in the DFT code, Pt's d orbitals hold 9.36 electrons, and dxy + dx²−y² − (dxz + dyz)/2 − dz² is +0.01, with z along the axis of Vzz. These counts move charge from anions to cations, so they compare only between sites with like neighbours, and to about 0.03 electron. A positive imbalance makes Vzz more positive, but uneven p orbitals, which aren't counted, often outweigh it.", "The gradient at Pt is what is left of large parts that cancel.", "At Zn1 and Zn2, a coarser mesh of k-points may change the gradient by up to a quarter, or by 0.04 × 10²¹ V/m² where it is small."]}, "run_times": {"this_property": ["r²SCAN single point with electric field gradients (5 atoms, 5,400 k-points): 2.2 min on 4 vCPUs (Intel Xeon).", "r²SCAN single point with electric field gradients on a coarser k-mesh as a check (5 atoms, 2,640 k-points): 43 s on 4 vCPUs (Intel Xeon).", "r²SCAN single point (5 atoms, 1,296 k-points): 34 s on 4 vCPUs (AMD EPYC).", "Together these used 14 vCPU-minutes."]}}